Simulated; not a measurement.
{"formula": "FePa6Cl15", "space_group": "I4/mmm", "property": "band gap", "method": {"name": "HSE06, without phonons or spin–orbit coupling", "program": "dft", "known_error": "We have no test on such magnets, and in our tests on four magnetic dioxides of actinides HSE06 missed the measured gap by 0.3 eV on average."}, "notes": ["Whether the gap is direct is judged in the zone of the magnetic cell, which is twice as large as the crystal's primitive cell and folds its bands.", "Spin–orbit coupling, which is left out, splits the 5f bands of protactinium, and may change this gap markedly.", "The remaining notes are on the crystal's structure and ground state.", "Few compounds of Pa have been made, so a missing competing phase is likelier than usual.", "A partly filled 5f shell has several states in r²SCAN, and a calculation can end in one that is up to 0.1 eV per atom above the lowest, with another gap and another ranking of the magnetic orders. An order of the 5f electrons can distort a crystal far more here than it really does: in our tests it strained a cubic one by 3.5%.", "r²SCAN puts the filled 5f levels of protactinium too high and the empty ones too low, so the real gap may be much wider than r²SCAN's, as it was by 1.5 to 2 eV in our tests of three dioxides.", "r²SCAN+U+rVV10 can choose the wrong magnetic order, or give one to a crystal that really has none."], "caution": "The crystal's structure or ground state is in some doubt; see the notes after the results.", "structure": {"cell": {"a": 11.111, "c": 10.519}, "sites": [["Fe", "2a", 0, 0, 0], ["Pa", "4e", 0, 0, 0.237], ["Pa", "8i", 0.2502, 0, 0], ["Cl", "2b", 0, 0, 0.5], ["Cl", "4c", 0, 0.5, 0], ["Cl", "8h", 0.2476, 0.2476, 0], ["Cl", "16n", 0, 0.2487, 0.2583]], "relaxed_in": "r²SCAN+U+rVV10 (U = 2.5 eV on Fe)", "starting_structure": "a calculated one from the Alexandria database"}, "values": {"band_gap_eV": 0.99, "gap_type": "indirect", "least_direct_gap_eV": 1.19, "band_gap_with_spin_orbit_eV": null, "sizes_of_the_largest_moments_within_atomic_spheres_μB": {"Fe": 1.32, "Pa": 1.04}}, "ground_state": {"method": "r²SCAN+U+rVV10", "program": "dft", "energy_above_hull_meV_per_atom": 131, "band_gap_eV": 0.64, "band_gap_with_spin_orbit_eV": 0.47, "magnetic_order": "antiferromagnetic"}, "notes_on_the_results": {"notes": ["HSE06 with spin–orbit coupling isn't set up here for magnets. The change that the coupling makes in r²SCAN+U+rVV10 would leave a gap of 0.82 eV, but what it does to this partly filled shell there needn't hold in HSE06.", "The remaining notes are on the crystal's structure and ground state.", "The crystal's relaxation began in space group Im-3m with 22 atoms in the primitive cell, and didn't keep that symmetry.", "The lowest calculated mixture of competing phases rests on the fitted energy of Fe, with which that metal's compounds are usually off by 0.1 eV for each of its atoms, and seldom by over 0.3. Alloys and other metal-rich compounds of Fe are left out in r²SCAN+U+rVV10, and one of them might lower the mixture.", "The ground state's moments on protactinium are the spins alone, without the orbital moments that spin–orbit coupling brings. The real moments on protactinium, and their order, may be quite different, or they may vanish.", "The ground state's band edges weren't searched for again with spin–orbit coupling, so its gap with that may be too wide."]}, "run_times": {"this_property": ["HSE06 single point with band energies, 2 runs (44 atoms, 4 k-points, bands at 5 k-points, spin-polarised): 33 min to 5.2 h each on 32 vCPUs.", "PBEsol+U single point, 4 runs (44 atoms, 3 k-points, spin-polarised): 63 to 87 s each on 4 vCPUs (AMD EPYC), summing to 4.8 min.", "PBEsol+U search for the lowest filling of the orbitals (44 atoms, 3 k-points, spin-polarised, light settings): 10 min on 16 vCPUs (AMD EPYC).", "Together these used 185 vCPU-hours."]}}